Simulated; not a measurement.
{"formula": "CsBa2VCl8", "space_group": "P2/m", "property": "effective masses", "method": {"name": "r²SCAN+U+rVV10 without spin–orbit coupling or phonons, as the bare bands' conductivity masses, averaged over each edge's carriers at 300 K", "program": "The DFT code and BoltzTraP2 26.3.1"}, "notes": ["A carrier's mass is the harmonic mean over directions.", "The distance to the next band is the least at one k-point, among the states within 0.1 eV of the edge.", "A density-of-states mass is that of one band with both spins which would hold as many carriers.", "The moments are held in their order, which a real crystal may have lost at 300 K. Another order, even of nearly the same energy, can halve or double a heavy mass.", "Values are capped at 50 mₑ. A heavier mass is only rough, and the interpolation's noise can make it far too light.", "These masses can depend strongly on the U, and with the same U two codes differed by a quarter in one of our tests. Real carriers in such a crystal may hop as small polarons, which are left out.", "Coordinates of k are in the reciprocal axes of the conventional cell.", "The remaining notes are on the crystal's structure and ground state.", "In our tests on five chlorides and bromides, the gap in r²SCAN with a U was up to 1.5 eV too narrow.", "r²SCAN+U+rVV10 can choose the wrong magnetic order, or give one to a crystal that really has none."], "caution": "Some of these results are doubtful; see the notes after them.", "structure": {"cell": {"a": 6.744, "b": 6.605, "c": 8.902, "beta": 111.77}, "sites": [["Cs", "1a", 0, 0, 0], ["Ba", "2n", 0.426, 0.5, 0.7218], ["V", "1g", 0.5, 0, 0.5], ["Cl", "2m", 0.431, 0, 0.7494], ["Cl", "2n", 0.2169, 0.5, 0.9573], ["Cl", "4o", 0.234, 0.2514, 0.3892]], "relaxed_in": "r²SCAN+U+rVV10 (U = 1 eV on V)", "starting_structure": "a calculated one from the Alexandria database"}, "values": {"electron_mass_mₑ": 7.7, "electron_masses_by_direction_mₑ": {"along b": 4.0, "along a": 7.6, "normal to the ab plane": "over 50"}, "electron_density_of_states_mass_mₑ": 4.2, "effective_density_of_conduction_states_at_300_K_per_cm3": 2.2e+20, "conduction_bottom_at": "Γ", "distance_to_the_next_conduction_band_of_its_spin_eV": 1.51, "distance_to_the_conduction_bottom_of_the_other_spin_eV": 1.19, "hole_mass_mₑ": 9.7, "hole_masses_by_direction_mₑ": {"along b": 4.5, "at 11° from the normal to the bc plane": 18, "at 11° from c": 32}, "hole_density_of_states_mass_mₑ": 5.1, "effective_density_of_valence_states_at_300_K_per_cm3": 2.9e+20, "valence_top_at": "zone-boundary point k = (0, 0.5, 0.5)", "distance_to_the_next_valence_band_of_its_spin_eV": 0.01, "distance_to_the_valence_top_of_the_other_spin_eV": 0.17}, "ground_state": {"method": "r²SCAN+U+rVV10", "program": "dft", "energy_above_hull_meV_per_atom": 64, "magnetic_order": "ferromagnetic", "kind_of_order_is_decided_in_this_method": false}, "notes_on_the_results": {"notes": ["Electrons, whose edge lies at Γ: 3.99 mₑ along b, 7.60 along a and 120 normal to the ab plane, with a harmonic mean of 7.69. Their density-of-states mass, that of one band with both spins which would hold as many carriers as all their valleys do, is 4.23 mₑ. At the edge's own wavevector, the next band of its spin lies 1.73 eV higher. Among the states within 0.1 eV of the edge, that vertical distance falls to about 1.51 eV. The other spin's edge lies about 1.19 eV higher.", "HSE06 puts the valence top at Γ, so the holes' masses may differ from these.", "The gap of these bands, 1.50 eV, is well under HSE06's, 2.88, but HSE06 can overstate the gaps of such compounds, so either may be the nearer.", "The remaining notes are on the crystal's structure and ground state.", "The magnetic order is undecided, since the lowest states are too close to rank with confidence.", "The gap depends on the order: in r²SCAN+U+rVV10 and on the same k-points, another state, with opposed spins and no net moment, has a gap that is 0.10 eV wider."], "on_the_method": {"known_error": "We have no test on magnets or on bands as narrow as its electrons' and holes', whose masses depend strongly on the functional and the U, and whose real carriers often hop as small polarons."}}, "run_times": {"this_property": ["r²SCAN+U+rVV10 single point with band energies, 5 runs (12 atoms, 120 k-points, spin-polarised): from 27 s (bands at 42 k-points) to 84 s (bands at 290 k-points) on 16 vCPUs (Intel Xeon), summing to 4.3 min.", "BoltzTraP2, band interpolation and Boltzmann transport (12 atoms, 5 bands, 345 irreducible k-points): 4 s on 4 vCPUs (Intel Xeon).", "Together these used 69 vCPU-minutes."]}}